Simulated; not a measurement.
{"material": "amorphous Sc₀.₇Ga₀.₃O₁.₅ on Si", "family": "amorphous insulators on silicon, germanium and other cubic channels", "design": {"channel": "Si", "host": "Sc", "guest": "Ga", "share": 0.3, "nitrogen": 0}, "what": "one periodic stack of amorphous Sc₀.₇Ga₀.₃O₁.₅ and Si(001), with two interfaces", "formula": "Ga15Sc35O91Si88", "method": "A stack is periodic, with two abrupt interfaces on Si(001), and has no native oxide, interlayer, hydrogen or fixed charge. The insulator has just enough extra anions to take the electrons of the faces' cut bonds. The insulator was melted and quenched between the faces by the learned potential PET-MAD, with every mass set to 25 u, under restraints that keep the channel whole, its back bonds free of anions, the anions apart and the film unpolarised. Then r²SCAN relaxed it for up to about eight steps at one k-point, with the channel's inner planes held, and lined up the two sides by the potentials at their atoms. The insulator's edges are medians over 6 cells of the glass alone, which PET-MAD quenched and r²SCAN relaxed. They are from PBE0 with 1/ε∞ of exact exchange, in one snapshot of PET-MAD's zero-point and 300 K vibrations. The channel's edges are HSE06's at r²SCAN's lattice, with the valence edge raised as spin–orbit coupling raises r²SCAN's. The code is our DFT code, but for the channel's lattice and spin–orbit shift and the glass's ε∞, which are VASP's.", "check_against_measurements": {"summary": "This method failed its check, against internal photoemission from one group on 12 channels and photoemission from seven groups on silicon. Between channels, a change in the insulator's conduction edge over the channel's valence edge was 0.68 eV off (root mean square), where 0.5 was allowed and predicting no change gives 0.70. A change of insulator was 0.69 eV off for electrons, against 0.64, and 0.87 for holes, against 0.92. Without silica, both were about twice as far off as predicting no change. Against internal photoemission, the conduction edges of insulators other than silica lay 0.5 eV too low on silicon, on average, and 0.5 eV too high on germanium. Barriers for holes were 0.7 eV too high on average, and Al₂O₃'s and HfO₂'s on silicon 0.9 to 2.3 eV too high. Nine of the alloy channels weren't compared, SiGe among them. The channel's gap, which the barrier for electrons subtracts, is unchecked, as are the density, the permittivity and the bonds.", "properties": {}}, "caveats": ["The potential feels no long-range field, and it sets where the ions near the interface end up, and so the interface's dipole. Melting eight pairs again in r²SCAN moved their mean barriers by up to 0.7 eV, and the standard errors leave that out.", "A stack has a gap if r²SCAN gives it over 0.3 eV at its one k-point. The others are averaged in, and the mean is unsound if they are the majority.", "By our own rule, a cell is partly crystallised if its cations' strongest Bragg peak is over half a perfect crystal's. Glassy ones have 0.15 to 0.4 of it, and some lie between.", "The hybrid's gaps of these glasses can miss those of real films by about 2 eV either way. Silica's is 9.9 eV against a measured 8.9 (Afanas'ev and Stesmans, 2000)."], "against_photoemission": "This very pair wasn't compared. In the check's Sc₂O₃ on Si, the insulator's conduction edge over the channel's valence edge is 0.33 eV below one group's measured value, and the barrier for holes is 0.51 eV above what follows from that group's gap of the insulator. This design may miss by another amount.", "this_stack": {"electron_barrier_ev": 1.65, "hole_barrier_ev": 2.944, "r2scan_gap_at_one_k_point_ev": 0.028}, "mean_of_all_stacks": {"electron_barrier_ev": 1.054, "hole_barrier_ev": 3.539, "percent_with_a_gap": 80.0}, "partly_crystallised": false, "strongest_bragg_peak_of_the_cations": 0.24, "mean_atom_of_the_channel_faces": {"bonds_to_insulator_anions": 2.0, "bonds_to_insulator_cations": 0.0, "bonds_along_the_face": 0.0, "share_with_under_four_bonds": 0.0}, "largest_force_left_ev_angstrom": 0.094, "quench_ps": 13.8, "structure_from_learned_potential": {"lattice_angstrom": [[10.88, 0.0, 0.0], [0.0, 10.88, 0.0], [0.0, 0.0, 32.224]], "sites_fractional": [["Si", 0.9771, 0.9726, 0.4232], ["Si", 0.2591, 0.267, 0.4295], ["Si", 0.9996, 0.5165, 0.4287], ["Si", 0.2216, 0.7096, 0.4213], ["Si", 0.5096, 0.0182, 0.4226], ["Si", 0.722, 0.2172, 0.4173], ["Si", 0.4834, 0.4573, 0.4238], ["Si", 0.767, 0.7684, 0.4232], ["Si", 0.1157, 0.3728, 0.3857], ["Si", 0.3652, 0.1271, 0.3824], ["Si", 0.1209, 0.8645, 0.3813], ["Si", 0.3749, 0.6095, 0.3824], ["Si", 0.6194, 0.3637, 0.377], ["Si", 0.8732, 0.1139, 0.3791], ["Si", 0.619, 0.8722, 0.3817], ["Si", 0.8724, 0.6247, 0.3809], ["Si", 0.9981, 0.2483, 0.3397], ["Si", 0.2465, 0.9962, 0.3397], ["Si", 0.997, 0.7459, 0.3373], ["Si", 0.2436, 0.4926, 0.3394], ["Si", 0.491, 0.2431, 0.3365], ["Si", 0.7449, 0.9936, 0.3373], ["Si", 0.4956, 0.7444, 0.3397], ["Si", 0.7479, 0.4977, 0.3386], ["Si", 0.125, 0.125, 0.2954], ["Si", 0.375, 0.375, 0.2954], ["Si", 0.125, 0.625, 0.2954], ["Si", 0.375, 0.875, 0.2954], ["Si", 0.625, 0.125, 0.2954], ["Si", 0.875, 0.375, 0.2954], ["Si", 0.625, 0.625, 0.2954], ["Si", 0.875, 0.875, 0.2954], ["Si", 0.0, 0.0, 0.2532], ["Si", 0.25, 0.25, 0.2532], ["Si", 0.0, 0.5, 0.2532], ["Si", 0.25, 0.75, 0.2532], ["Si", 0.5, 0.0, 0.2532], ["Si", 0.75, 0.25, 0.2532], ["Si", 0.5, 0.5, 0.2532], ["Si", 0.75, 0.75, 0.2532], ["Si", 0.125, 0.375, 0.211], ["Si", 0.375, 0.125, 0.211], ["Si", 0.125, 0.875, 0.211], ["Si", 0.375, 0.625, 0.211], ["Si", 0.625, 0.375, 0.211], ["Si", 0.875, 0.125, 0.211], ["Si", 0.625, 0.875, 0.211], ["Si", 0.875, 0.625, 0.211], ["Si", 0.0, 0.25, 0.1688], ["Si", 0.25, 0.0, 0.1688], ["Si", 0.0, 0.75, 0.1688], ["Si", 0.25, 0.5, 0.1688], ["Si", 0.5, 0.25, 0.1688], ["Si", 0.75, 0.0, 0.1688], ["Si", 0.5, 0.75, 0.1688], ["Si", 0.75, 0.5, 0.1688], ["Si", 0.125, 0.125, 0.1266], ["Si", 0.375, 0.375, 0.1266], ["Si", 0.125, 0.625, 0.1266], ["Si", 0.375, 0.875, 0.1266], ["Si", 0.625, 0.125, 0.1266], ["Si", 0.875, 0.375, 0.1266], ["Si", 0.625, 0.625, 0.1266], ["Si", 0.875, 0.875, 0.1266], ["Si", 0.0088, 0.9922, 0.0845], ["Si", 0.251, 0.2509, 0.0846], ["Si", 0.9985, 0.5025, 0.0829], ["Si", 0.251, 0.7489, 0.0818], ["Si", 0.503, 0.9988, 0.0837], ["Si", 0.7506, 0.2498, 0.0824], ["Si", 0.5041, 0.4963, 0.0835], ["Si", 0.7497, 0.7508, 0.0842], ["Si", 0.1277, 0.3778, 0.0423], ["Si", 0.3816, 0.1286, 0.0428], ["Si", 0.1286, 0.8717, 0.0363], ["Si", 0.3821, 0.6235, 0.0414], ["Si", 0.6266, 0.3739, 0.0374], ["Si", 0.8849, 0.1199, 0.0452], ["Si", 0.6277, 0.8754, 0.0408], ["Si", 0.8738, 0.6303, 0.0403], ["Si", 0.0236, 0.227, 0.0024], ["Si", 0.243, 0.0263, 0.9987], ["Si", 0.9747, 0.7697, 0.9931], ["Si", 0.2738, 0.4815, 0.9996], ["Si", 0.4786, 0.267, 0.9942], ["Si", 0.777, 0.9858, 0.0015], ["Si", 0.5177, 0.7359, 0.9967], ["Si", 0.7275, 0.529, 0.9972], ["Sc", 0.6667, 0.1413, 0.9143], ["O", 0.7984, 0.077, 0.8711], ["O", 0.2226, 0.5538, 0.9607], ["O", 0.9355, 0.2309, 0.5265], ["Sc", 0.3553, 0.8639, 0.6559], ["Sc", 0.336, 0.8848, 0.5039], ["O", 0.3656, 0.3664, 0.9857], ["O", 0.6485, 0.3019, 0.5353], ["Ga", 0.4476, 0.113, 0.8215], ["O", 0.7957, 0.8732, 0.6793], ["Ga", 0.7731, 0.2064, 0.5087], ["O", 0.7836, 0.4823, 0.9549], ["Sc", 0.0981, 0.576, 0.9173], ["O", 0.0416, 0.1401, 0.7281], ["O", 0.6151, 0.0823, 0.6384], ["O", 0.9022, 0.3914, 0.7816], ["O", 0.2811, 0.0002, 0.6213], ["O", 0.4467, 0.4861, 0.7454], ["O", 0.513, 0.5404, 0.6168], ["O", 0.7771, 0.2798, 0.4586], ["Sc", 0.958, 0.4139, 0.535], ["Sc", 0.8141, 0.2308, 0.8381], ["Ga", 0.7618, 0.6209, 0.8421], ["Sc", 0.2972, 0.1971, 0.9202], ["O", 0.1922, 0.7451, 0.7823], ["O", 0.3501, 0.5411, 0.539], ["O", 0.874, 0.8803, 0.9849], ["O", 0.4449, 0.9684, 0.4636], ["O", 0.392, 0.3176, 0.576], ["O", 0.503, 0.8646, 0.6937], ["O", 0.971, 0.4591, 0.8935], ["O", 0.4652, 0.7946, 0.9549], ["O", 0.2071, 0.7726, 0.5456], ["O", 0.9708, 0.912, 0.7385], ["O", 0.0689, 0.1341, 0.6501], ["Sc", 0.2079, 0.6259, 0.5123], ["O", 0.3123, 0.0104, 0.9539], ["O", 0.6786, 0.3265, 0.6212], ["Sc", 0.1963, 0.1114, 0.6938], ["O", 0.0345, 0.0266, 0.4647], ["Sc", 0.6922, 0.4958, 0.5943], ["O", 0.6928, 0.6633, 0.7347], ["O", 0.4285, 0.6814, 0.7883], ["O", 0.041, 0.5996, 0.6398], ["O", 0.9328, 0.6277, 0.8037], ["O", 0.5935, 0.5599, 0.5426], ["Ga", 0.231, 0.2615, 0.7822], ["O", 0.6209, 0.6305, 0.9864], ["O", 0.0162, 0.9881, 0.5565], ["O", 0.5075, 0.8333, 0.6104], ["O", 0.2892, 0.7187, 0.6251], ["Sc", 0.0249, 0.4527, 0.8268], ["O", 0.2588, 0.4468, 0.6286], ["O", 0.5764, 0.9817, 0.8898], ["O", 0.157, 0.2294, 0.5714], ["O", 0.2785, 0.7496, 0.4658], ["O", 0.1684, 0.1171, 0.8041], ["Sc", 0.6561, 0.1747, 0.5848], ["O", 0.6583, 0.3007, 0.7348], ["O", 0.5585, 0.4803, 0.467], ["O", 0.3609, 0.0987, 0.8704], ["O", 0.471, 0.7974, 0.5316], ["Ga", 0.8569, 0.9866, 0.5722], ["O", 0.124, 0.4818, 0.5404], ["O", 0.9269, 0.4877, 0.4717], ["O", 0.9375, 0.6881, 0.7148], ["Sc", 0.186, 0.012, 0.8568], ["O", 0.2028, 0.2239, 0.473], ["Sc", 0.144, 0.8955, 0.5885], ["Ga", 0.7949, 0.47, 0.8989], ["Ga", 0.5075, 0.947, 0.7425], ["O", 0.4134, 0.9552, 0.7909], ["Ga", 0.0051, 0.2055, 0.603], ["O", 0.203, 0.3424, 0.9089], ["O", 0.4701, 0.3028, 0.6715], ["O", 0.3971, 0.2541, 0.796], ["Sc", 0.9051, 0.7314, 0.6525], ["Sc", 0.7249, 0.5483, 0.4947], ["O", 0.0198, 0.8706, 0.6382], ["Sc", 0.0382, 0.2717, 0.9051], ["Sc", 0.8416, 0.5418, 0.7502], ["O", 0.6164, 0.1266, 0.8172], ["O", 0.2723, 0.2469, 0.7256], ["O", 0.4998, 0.2112, 0.9476], ["O", 0.8205, 0.5186, 0.5466], ["Sc", 0.0962, 0.1207, 0.5122], ["O", 0.1197, 0.6081, 0.443], ["O", 0.1815, 0.4254, 0.7895], ["Sc", 0.3342, 0.1215, 0.5772], ["Sc", 0.6927, 0.9548, 0.8421], ["Ga", 0.9275, 0.4718, 0.6459], ["O", 0.738, 0.056, 0.5348], ["O", 0.8556, 0.1177, 0.6094], ["Sc", 0.2873, 0.5655, 0.7619], ["Ga", 0.2269, 0.391, 0.5739], ["Sc", 0.797, 0.8151, 0.7388], ["O", 0.724, 0.7041, 0.4657], ["O", 0.2278, 0.9219, 0.7028], ["Ga", 0.5668, 0.5937, 0.7669], ["O", 0.9881, 0.2739, 0.8449], ["O", 0.6194, 0.1175, 0.4344], ["Ga", 0.3409, 0.8084, 0.8105], ["Ga", 0.2037, 0.5944, 0.6515], ["O", 0.6705, 0.9336, 0.7637], ["O", 0.7349, 0.3098, 0.8884], ["Sc", 0.6841, 0.1254, 0.7572], ["O", 0.248, 0.0205, 0.5353], ["O", 0.3717, 0.3665, 0.4413], ["O", 0.5187, 0.1105, 0.7272], ["O", 0.7449, 0.8735, 0.5914], ["Sc", 0.1118, 0.7876, 0.7245], ["O", 0.9633, 0.3696, 0.6023], ["O", 0.6888, 0.5289, 0.7991], ["O", 0.738, 0.7839, 0.8339], ["O", 0.8015, 0.1369, 0.7003], ["O", 0.1426, 0.1373, 0.9897], ["Sc", 0.9035, 0.2683, 0.7341], ["Sc", 0.4605, 0.2986, 0.7356], ["O", 0.504, 0.0728, 0.5629], ["Sc", 0.4356, 0.6739, 0.5793], ["O", 0.7997, 0.5843, 0.6341], ["Ga", 0.0574, 0.7373, 0.8235], ["Sc", 0.42, 0.9156, 0.912], ["O", 0.0461, 0.9053, 0.8284], ["Sc", 0.01, 0.0393, 0.7822], ["O", 0.7211, 0.067, 0.965], ["O", 0.3059, 0.855, 0.8636], ["O", 0.0148, 0.7082, 0.9503], ["Sc", 0.5885, 0.9134, 0.5555], ["Sc", 0.6375, 0.9063, 0.6481], ["Sc", 0.6486, 0.2323, 0.6739], ["Ga", 0.4286, 0.402, 0.6298], ["O", 0.9587, 0.271, 0.961], ["O", 0.1348, 0.1104, 0.9024], ["O", 0.8992, 0.419, 0.6987], ["O", 0.122, 0.62, 0.8573], ["O", 0.8706, 0.8718, 0.4351], ["O", 0.8545, 0.1365, 0.7836], ["Sc", 0.4917, 0.4215, 0.5251], ["O", 0.2182, 0.6307, 0.7077], ["Sc", 0.9326, 0.0236, 0.6773]]}, "structure_after_r2scan": {"lattice_angstrom": [[10.88, 0.0, 0.0], [0.0, 10.88, 0.0], [0.0, 0.0, 32.224]], "sites_fractional": [["Si", 0.9779, 0.9768, 0.4244], ["Si", 0.2574, 0.2704, 0.4293], ["Si", 0.0043, 0.5235, 0.4284], ["Si", 0.2222, 0.7206, 0.4223], ["Si", 0.5103, 0.025, 0.4229], ["Si", 0.721, 0.2252, 0.417], ["Si", 0.4803, 0.4624, 0.4234], ["Si", 0.7695, 0.7714, 0.4231], ["Si", 0.1155, 0.3764, 0.3852], ["Si", 0.3643, 0.13, 0.382], ["Si", 0.1207, 0.8706, 0.3814], ["Si", 0.3743, 0.617, 0.3833], ["Si", 0.6176, 0.3697, 0.3766], ["Si", 0.874, 0.119, 0.3802], ["Si", 0.6193, 0.8754, 0.3822], ["Si", 0.8737, 0.6275, 0.3803], ["Si", 0.9988, 0.2494, 0.3397], ["Si", 0.2477, 0.998, 0.3394], ["Si", 0.999, 0.7484, 0.3375], ["Si", 0.2456, 0.4958, 0.34], ["Si", 0.4918, 0.2446, 0.3368], ["Si", 0.7468, 0.9961, 0.3383], ["Si", 0.4973, 0.7469, 0.3399], ["Si", 0.749, 0.4996, 0.3384], ["Si", 0.125, 0.125, 0.2954], ["Si", 0.375, 0.375, 0.2954], ["Si", 0.125, 0.625, 0.2954], ["Si", 0.375, 0.875, 0.2954], ["Si", 0.625, 0.125, 0.2954], ["Si", 0.875, 0.375, 0.2954], ["Si", 0.625, 0.625, 0.2954], ["Si", 0.875, 0.875, 0.2954], ["Si", 0.0, 0.0, 0.2532], ["Si", 0.25, 0.25, 0.2532], ["Si", 0.0, 0.5, 0.2532], ["Si", 0.25, 0.75, 0.2532], ["Si", 0.5, 0.0, 0.2532], ["Si", 0.75, 0.25, 0.2532], ["Si", 0.5, 0.5, 0.2532], ["Si", 0.75, 0.75, 0.2532], ["Si", 0.125, 0.375, 0.211], ["Si", 0.375, 0.125, 0.211], ["Si", 0.125, 0.875, 0.211], ["Si", 0.375, 0.625, 0.211], ["Si", 0.625, 0.375, 0.211], ["Si", 0.875, 0.125, 0.211], ["Si", 0.625, 0.875, 0.211], ["Si", 0.875, 0.625, 0.211], ["Si", 0.0, 0.25, 0.1688], ["Si", 0.25, 0.0, 0.1688], ["Si", 0.0, 0.75, 0.1688], ["Si", 0.25, 0.5, 0.1688], ["Si", 0.5, 0.25, 0.1688], ["Si", 0.75, 0.0, 0.1688], ["Si", 0.5, 0.75, 0.1688], ["Si", 0.75, 0.5, 0.1688], ["Si", 0.125, 0.125, 0.1266], ["Si", 0.375, 0.375, 0.1266], ["Si", 0.125, 0.625, 0.1266], ["Si", 0.375, 0.875, 0.1266], ["Si", 0.625, 0.125, 0.1266], ["Si", 0.875, 0.375, 0.1266], ["Si", 0.625, 0.625, 0.1266], ["Si", 0.875, 0.875, 0.1266], ["Si", 0.0088, 0.9922, 0.0842], ["Si", 0.2503, 0.2521, 0.0846], ["Si", 0.9982, 0.5031, 0.0833], ["Si", 0.251, 0.7493, 0.082], ["Si", 0.503, 0.9997, 0.0839], ["Si", 0.7501, 0.2502, 0.0825], ["Si", 0.5053, 0.4969, 0.084], ["Si", 0.7499, 0.7513, 0.0844], ["Si", 0.1275, 0.3809, 0.0422], ["Si", 0.3826, 0.1307, 0.0432], ["Si", 0.1299, 0.8729, 0.0358], ["Si", 0.3847, 0.6257, 0.0423], ["Si", 0.6282, 0.3775, 0.0374], ["Si", 0.8838, 0.1209, 0.0453], ["Si", 0.6299, 0.8786, 0.0413], ["Si", 0.8752, 0.6318, 0.0409], ["Si", 0.0211, 0.2308, 0.0032], ["Si", 0.2421, 0.0331, 0.9993], ["Si", 0.9773, 0.7676, 0.9936], ["Si", 0.2779, 0.4839, 0.0009], ["Si", 0.4798, 0.2695, 0.9956], ["Si", 0.7807, 0.9844, 0.0011], ["Si", 0.5191, 0.7414, 0.9981], ["Si", 0.7278, 0.5352, 0.9977], ["Sc", 0.6716, 0.1534, 0.9158], ["O", 0.8008, 0.0928, 0.87], ["O", 0.2363, 0.568, 0.9634], ["O", 0.9362, 0.2447, 0.5236], ["Sc", 0.3555, 0.8923, 0.6604], ["Sc", 0.333, 0.9049, 0.5053], ["O", 0.3615, 0.3629, 0.9844], ["O", 0.6482, 0.3209, 0.5341], ["Ga", 0.4531, 0.1415, 0.825], ["O", 0.7931, 0.8977, 0.6859], ["Ga", 0.7705, 0.222, 0.5087], ["O", 0.7866, 0.4924, 0.9553], ["Sc", 0.1122, 0.5724, 0.9185], ["O", 0.0466, 0.1508, 0.7315], ["O", 0.6201, 0.1142, 0.6408], ["O", 0.9165, 0.4156, 0.7789], ["O", 0.2739, 0.0316, 0.6268], ["O", 0.4473, 0.5092, 0.7477], ["O", 0.5054, 0.571, 0.6129], ["O", 0.7724, 0.2935, 0.458], ["Sc", 0.9641, 0.4259, 0.5344], ["Sc", 0.8086, 0.2506, 0.8388], ["Ga", 0.7773, 0.6474, 0.84], ["Sc", 0.2922, 0.2239, 0.9234], ["O", 0.1993, 0.7662, 0.7859], ["O", 0.3572, 0.5784, 0.5369], ["O", 0.8763, 0.878, 0.9847], ["O", 0.4425, 0.9834, 0.4643], ["O", 0.3816, 0.345, 0.5775], ["O", 0.5022, 0.8919, 0.6975], ["O", 0.9693, 0.4748, 0.8928], ["O", 0.4684, 0.8069, 0.9568], ["O", 0.2197, 0.7898, 0.5512], ["O", 0.9693, 0.9308, 0.745], ["O", 0.0545, 0.156, 0.6546], ["Sc", 0.2079, 0.6461, 0.5146], ["O", 0.3103, 0.0246, 0.954], ["O", 0.6765, 0.3608, 0.6198], ["Sc", 0.1969, 0.1296, 0.694], ["O", 0.0365, 0.0265, 0.4666], ["Sc", 0.6913, 0.5286, 0.5931], ["O", 0.6931, 0.6843, 0.7364], ["O", 0.4354, 0.7014, 0.7924], ["O", 0.0384, 0.6275, 0.6429], ["O", 0.9416, 0.6465, 0.8069], ["O", 0.6035, 0.5765, 0.5391], ["Ga", 0.2361, 0.2798, 0.7834], ["O", 0.6204, 0.6356, 0.9866], ["O", 0.0132, 0.0002, 0.5603], ["O", 0.5007, 0.866, 0.6146], ["O", 0.2798, 0.7508, 0.6302], ["Sc", 0.0294, 0.47, 0.8276], ["O", 0.2569, 0.4759, 0.6316], ["O", 0.5794, 0.9978, 0.8881], ["O", 0.1509, 0.2441, 0.5747], ["O", 0.2707, 0.7687, 0.4673], ["O", 0.1739, 0.1371, 0.8065], ["Sc", 0.6557, 0.2044, 0.5856], ["O", 0.6541, 0.3293, 0.7351], ["O", 0.5531, 0.4876, 0.4667], ["O", 0.3641, 0.1293, 0.8732], ["O", 0.4696, 0.8269, 0.535], ["Ga", 0.8521, 0.0114, 0.5735], ["O", 0.1311, 0.497, 0.5414], ["O", 0.9342, 0.4938, 0.4717], ["O", 0.9373, 0.7086, 0.7192], ["Sc", 0.1953, 0.034, 0.8596], ["O", 0.2005, 0.2285, 0.4729], ["Sc", 0.1427, 0.9149, 0.5941], ["Ga", 0.795, 0.4922, 0.8991], ["Ga", 0.5069, 0.9764, 0.7456], ["O", 0.4201, 0.9795, 0.7953], ["Ga", 0.0007, 0.2274, 0.6071], ["O", 0.19, 0.3708, 0.9124], ["O", 0.4744, 0.3341, 0.6712], ["O", 0.4017, 0.2765, 0.7967], ["Sc", 0.8986, 0.7569, 0.6583], ["Sc", 0.7273, 0.5455, 0.4933], ["O", 0.0191, 0.8931, 0.6447], ["Sc", 0.028, 0.2884, 0.9055], ["Sc", 0.8445, 0.5602, 0.7491], ["O", 0.6216, 0.1553, 0.8184], ["O", 0.2713, 0.2655, 0.7263], ["O", 0.5074, 0.2162, 0.949], ["O", 0.8251, 0.5259, 0.5464], ["Sc", 0.0917, 0.1295, 0.5132], ["O", 0.1216, 0.617, 0.4423], ["O", 0.1882, 0.4435, 0.7915], ["Sc", 0.3299, 0.1444, 0.5798], ["Sc", 0.6926, 0.9772, 0.8396], ["Ga", 0.9268, 0.4984, 0.6451], ["O", 0.7326, 0.0722, 0.5348], ["O", 0.8464, 0.1573, 0.6035], ["Sc", 0.2909, 0.5875, 0.7661], ["Ga", 0.2123, 0.4058, 0.5804], ["Sc", 0.7937, 0.8331, 0.7499], ["O", 0.7262, 0.7025, 0.4643], ["O", 0.2252, 0.9437, 0.7066], ["Ga", 0.571, 0.6115, 0.7692], ["O", 0.9861, 0.2896, 0.8442], ["O", 0.6204, 0.1238, 0.4339], ["Ga", 0.3489, 0.83, 0.8137], ["Ga", 0.1994, 0.6206, 0.656], ["O", 0.6699, 0.9656, 0.7657], ["O", 0.738, 0.3266, 0.8901], ["Sc", 0.6864, 0.1565, 0.7566], ["O", 0.2459, 0.0374, 0.5389], ["O", 0.3687, 0.3706, 0.4395], ["O", 0.5181, 0.1368, 0.7285], ["O", 0.7416, 0.903, 0.5967], ["Sc", 0.1123, 0.8082, 0.7293], ["O", 0.9785, 0.3953, 0.6035], ["O", 0.6986, 0.5469, 0.7998], ["O", 0.7562, 0.8098, 0.8218], ["O", 0.8051, 0.1652, 0.7016], ["O", 0.1402, 0.1425, 0.9908], ["Sc", 0.9188, 0.2887, 0.7337], ["Sc", 0.4597, 0.3221, 0.7352], ["O", 0.5009, 0.1019, 0.5664], ["Sc", 0.4124, 0.712, 0.5816], ["O", 0.8005, 0.6122, 0.6339], ["Ga", 0.0671, 0.7551, 0.828], ["Sc", 0.4267, 0.9332, 0.9151], ["O", 0.056, 0.9241, 0.8325], ["Sc", 0.0114, 0.0623, 0.7878], ["O", 0.7254, 0.0643, 0.964], ["O", 0.3143, 0.8777, 0.8667], ["O", 0.019, 0.7023, 0.9516], ["Sc", 0.5847, 0.9412, 0.5603], ["Sc", 0.6382, 0.9378, 0.6527], ["Sc", 0.6572, 0.2686, 0.674], ["Ga", 0.4283, 0.4322, 0.6298], ["O", 0.9541, 0.2743, 0.962], ["O", 0.1377, 0.1365, 0.9036], ["O", 0.8919, 0.4377, 0.6967], ["O", 0.1326, 0.632, 0.8593], ["O", 0.8715, 0.8754, 0.4356], ["O", 0.8563, 0.1636, 0.7833], ["Sc", 0.4882, 0.4488, 0.5266], ["O", 0.2173, 0.6526, 0.7119], ["Sc", 0.9343, 0.035, 0.6871]]}, "definitions": "The barrier for holes is the channel's valence edge less the insulator's, and that for electrons is the insulator's conduction edge less the channel's. By our own rule, the glass's valence edge passes over one filled level for every 20 anions, which in oxides usually puts it 0.2 to 0.7 eV under the highest, and with nitrogen can put it further. Its conduction edge passes over up to as many empty levels that are spread over fewer than ten atoms.", "run_times": ["r²SCAN and HSE06 on the channel's crystal in our DFT code (8 atoms): 26 s on 16 vCPUs (Intel Xeon).", "melt, quench and vibrations of the glass with PET-MAD, 6 runs (110 atoms): 2,546 to 2,725 s each on 4 vCPUs (Intel Xeon).", "r²SCAN relaxation of the glass in our DFT code, 6 runs (110 atoms): 106 to 721 s each on 16 vCPUs (AMD EPYC, Intel Xeon).", "levels of the glass in our DFT code, once with HSE06 and twice with dielectric-dependent PBE0, 6 runs (110 atoms): 258 to 551 s each on 16 vCPUs (AMD EPYC, Intel Xeon).", "melt and quench of the insulator on the channel with PET-MAD, 10 runs (229 atoms): 503 to 1,464 s each on 16 vCPUs (AMD EPYC, Intel Xeon).", "r²SCAN relaxation of the stack in our DFT code, 10 runs (229 atoms): 102 to 337 s each on 16 vCPUs (AMD EPYC, Intel Xeon)."]}